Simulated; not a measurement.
{"formula": "PbI2", "space_group": "P6_3mc", "property": "second-order optical susceptibility", "method": {"name": "r²SCAN perturbation theory to third order, for the electrons at low frequency with the ions held, on the structure from r²SCAN+rVV10", "program": "The DFT code, with our own scripts for the figures over directions", "known_error": "In our tests on 17 crystals with gaps over 1.5 eV in r²SCAN, a main entry was typically 15% from the one measured with infrared light and at worst 3 times it, in NaNO₂, and small entries were far rougher."}, "notes": ["The response has local fields but no excitons, and keeps r²SCAN's own gap, which is about 2.6 eV on its k-mesh, though a mesh can miss the band edges.", "d is half of χ⁽²⁾, in Voigt's notation with x along a and z along c. Symmetry, and Kleinman's at low frequency, gives the entries that aren't listed, and all change sign in the inverted crystal.", "A powder's d is Kurtz and Perry's root mean square over orientations, which ignores phase matching. The largest d is a size, without its sign.", "Miller's ratio is the powder's d over the cube of the mean linear susceptibility.", "Where a cation has a lone pair, as Pb, Bi and Sn can, r²SCAN can greatly overstate the polar distortion, as it did in PbTiO₃ and Sn₂P₂S₆.", "The tests that give the known error had no compound of Pb.", "The values leave out spin–orbit coupling.", "The remaining notes are on the crystal's structure and ground state.", "Without spin–orbit coupling, the gap in r²SCAN+rVV10 of a halide of Tl or Pb is typically about 10% too narrow.", "With spin–orbit coupling a gap in r²SCAN+rVV10 is usually too narrow, so it needn't be nearer the real one than the gap without."], "values": {"powder_d_pm_per_V": 1.81, "largest_d_with_pump_and_harmonic_polarised_alike_pm_per_V": 2.35, "light_polarised_for_that_d": "at θ = 18° from z, at any φ", "d_pm_per_V": {"d33": -2.33, "d31": -1.27}, "refractive_indices_for_light_polarised": {"across c": 2.466, "along c": 2.156}, "miller_ratio_pm_per_V": 0.019}, "measured": ["Measured on PbI2 (P-3m1): refractive index 2.8 (at 589 nm, in the basal plane).", "Measured on PbI2 (P-3m1): refractive index 2.13 (at 589 nm, along c)."], "structure": {"cell": {"a": 4.559, "c": 14.138}, "sites": [["Pb", "2b", "1/3", "2/3", 0], ["I", "2a", 0, 0, 0.1331], ["I", "2b", "1/3", "2/3", 0.3669]], "relaxed_in": "r²SCAN+rVV10", "starting_structure": "a measured one from the Crystallography Open Database"}, "ground_state": {"method": "r²SCAN+rVV10", "program": "dft", "energy_above_hull_meV_per_atom": 0, "magnetic_order": "none"}, "run_times": {"this_property": ["r²SCAN DFPT Raman tensors and χ⁽²⁾ with their ground state (6 atoms, 50 k-points, further k-points of its own for the field's response): 61 s on 16 vCPUs (Intel Xeon)."]}}